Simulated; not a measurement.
{"formula": "DyTaO4", "space_group": "C2/c", "property": "lattice thermal conductivity", "of": {"temperature_K": 300}, "method": {"name": "the phonons' Boltzmann equation with three-phonon, four-phonon and isotope scattering, and wave-like tunnelling between branches, on forces from r²SCAN", "program": "Our DFT code, phono3py 4.13 and FourPhonon 1.3, with our own scripts for the force constants", "known_error": "In our test of r²SCAN near 300 K on 44 crystals that are bonded in three dimensions, it lay typically 13% above single crystals' measured values and 50% above polycrystals', and one in ten was off by a factor of 2."}, "notes": ["The crystal is taken as perfectly ordered, and any mixing of its elements on one kind of site, as in a solid solution, would usually lower the conductivity, and greatly if their masses differ widely.", "The conductivity is a mean over directions, for the perfect lattice as it is at 0 K, whether or not that survives to this temperature.", "The force constants were fitted to the forces in 118 randomly displaced supercells, with Born charges found by perturbation theory in our DFT code with r²SCAN.", "The strongest bonds set the cubic forces' share, which says little of a loosely held atom.", "The carriers' medians are weighted by the heat that each mode carries, and that of the free path needn't be the product of the other two. These medians follow whichever modes still carry the heat, so more scattering can raise them.", "Branches are counted from the lowest at each wavevector.", "The phonons' mesh has 770 wavevectors, and a listed mode's share of the heat is that of all its equivalent wavevectors together. The modes nearest Γ also stand for the longer waves that the mesh misses, so their shares, and those of the lowest frequencies, depend on the mesh.", "Tunnelling between branches is in the conductivity, and is left out of the shares of the heat and of the medians.", "The 4f levels of Dy, which scatter phonons and hold heat in a real crystal, are left out.", "An element's sites are numbered in the order in which the structure lists them.", "Wavevectors q are in the reciprocal axes of the conventional cell. After ≡ comes the shortest equivalent one.", "Our tests of these vibrations against measurement had no crystal with a partly filled 4f shell in the core.", "The values leave out spin–orbit coupling.", "The remaining notes are on the crystal's structure and ground state.", "Dy is calculated as trivalent, with its 4f electrons held in the core, so their moment and levels are left out. Its PAW file is pslibrary's, regenerated with an added f projector that was set by agreement with VASP.", "The gap in r²SCAN is usually too narrow, but the 4f levels that are left out, above all Pr's and Tb's, can really lie inside a wide gap, and make the real one narrower still.", "The ground state's values with spin–orbit coupling are our DFT code's without it, plus the changes that VASP finds in r²SCAN, since our DFT code can't add it with our PAW files that hold 4f electrons in the core."], "values": {"conductivity_W_per_m_K": 5.8, "conductivity_by_axis_W_per_m_K": {"a": 6.8, "b": 4.4, "c": 6.6}, "principal_conductivities_W_per_m_K": [4.4, 6.1, 6.8], "isotopically_pure_conductivity_W_per_m_K": 5.8, "conductivity_in_100_nm_grains_W_per_m_K": 4.1, "conductivity_by_axis_within_one_100_nm_grain_W_per_m_K": {"a": 5.0, "b": 3.1, "c": 4.9}, "frequency_below_which_heat_is_carried_in_100_nm_grains_cm-1": {"50%": 86, "90%": 363}, "percent_of_heat_by_the_lowest_three_branches_in_100_nm_grains": 57, "lattice_thermal_diffusivity_mm2_per_s": 2.2, "isochoric_heat_capacity_MJ_per_m3_K": 2.58, "heat_carriers": {"median_free_path_nm": 24, "median_speed_km_per_s": 2.7, "median_lifetime_ps": 7.5, "percent_of_heat_capacity_that_carries_half_the_heat": 1.1}, "frequency_below_which_heat_is_carried_cm-1": {"50%": 66, "90%": 281}, "percent_of_heat_by_frequency_cm-1": {"0 to 50": 35, "50 to 100": 32, "100 to 150": 14, "150 to 200": 5, "200 to 250": 3, "250 to 300": 2, "300 to 350": 2, "350 to 400": 2, "400 to 450": 1, "over 450": 4}, "percent_of_heat_by_branch": {"1": 17, "2": 27, "3": 24, "4": 2, "5": 3, "6": 4, "7 to 36": 23}, "modes_that_carry_the_most_heat": [{"branch": 3, "at": "q = (0, 0, 1/11)", "equivalent_wavevectors": 2, "frequency_cm-1": 45, "speed_km_per_s": 5.5, "lifetime_ps": 38, "percent_of_heat": 3.2}, {"branch": 3, "at": "q = (0, 1/5, 0)", "equivalent_wavevectors": 2, "frequency_cm-1": 32, "speed_km_per_s": 5.1, "lifetime_ps": 53, "percent_of_heat": 2.9}, {"branch": 3, "at": "q = (1/7, 0, 0)", "equivalent_wavevectors": 2, "frequency_cm-1": 52, "speed_km_per_s": 5.6, "lifetime_ps": 33, "percent_of_heat": 2.7}, {"branch": 2, "at": "q = (1/7, 0, −1/11)", "equivalent_wavevectors": 2, "frequency_cm-1": 25, "speed_km_per_s": 3.4, "lifetime_ps": 91, "percent_of_heat": 2.6}, {"branch": 2, "at": "q = (0, 0, 1/11)", "equivalent_wavevectors": 2, "frequency_cm-1": 24, "speed_km_per_s": 3.1, "lifetime_ps": 75, "percent_of_heat": 2.1}, {"branch": 1, "at": "q = (1/7, 1/5, −1/11)", "equivalent_wavevectors": 4, "frequency_cm-1": 28, "speed_km_per_s": 3.0, "lifetime_ps": 50, "percent_of_heat": 1.8}, {"branch": 3, "at": "q = (1/7, 1/5, 0)", "equivalent_wavevectors": 4, "frequency_cm-1": 57, "speed_km_per_s": 5.1, "lifetime_ps": 15, "percent_of_heat": 1.7}, {"branch": 3, "at": "q = (0, 1/5, 1/11)", "equivalent_wavevectors": 4, "frequency_cm-1": 53, "speed_km_per_s": 5.0, "lifetime_ps": 15, "percent_of_heat": 1.7}], "heat_capacity_weighted_anharmonic_linewidth_percent_of_frequency": 2.2, "cubic_forces_at_classical_thermal_displacements_percent_of_harmonic": 14, "four_phonon_percent_of_heat_carrying_phonons_scattering": 5, "tunnelling_percent_of_conductivity": 7}, "structure": {"cell": {"a": 6.985, "b": 10.946, "c": 5.058, "beta": 130.72}, "sites": [["Dy", "4e", 0, 0.1312, 0.25], ["Ta", "4e", 0, 0.6022, 0.25], ["O", "8f", 0.1576, 0.2899, 0.6603], ["O", "8f", 0.2432, 0.4686, 0.2117]], "relaxed_in": "r²SCAN", "starting_structure": "a calculated one from the Materials Project"}, "ground_state": {"method": "r²SCAN", "program": "our DFT code", "energy_above_hull_meV_per_atom": 0, "magnetic_order_without_4f_moments": "none"}, "notes_on_the_results": {"notes": ["The direction of the lowest principal value lies along b.", "The conductivity would be 5% higher without four-phonon scattering, and 1% lower in the relaxation-time approximation.", "Our own correction for the longest sound waves, which phono3py's mesh samples poorly, gives 13% of the conductivity.", "The grains' walls are taken to scatter every phonon. The conductivity in grains includes 0.38 W/(m K) of tunnelling, which was calculated again with the walls' scattering added to the modes' widths. The values by axis within one grain include tunnelling.", "Tunnelling isn't calculated again for the mean values without four-phonon scattering and with one isotope of each element, but is held at 0.38 W/(m K).", "By the fitted force constants, the lowest optical mode at Γ is 108 cm⁻¹, moving the atoms mostly along b, with 55% of its kinetic energy on Ta and 35% on Dy; and the lowest mode of the waves that double the cell, at the zone-boundary point q = (1, 0, 0) ≡ (0, 1, 0), is 64 cm⁻¹, with 57% of its kinetic energy on Ta, 31% on Dy and 12% on O (10% on O2). A mode can be low because its atoms are heavy, so these shares needn't show which atom is held most loosely.", "A separate calculation of its harmonic spectrum, by frozen waves, found no imaginary mode at its own wavevectors."]}, "run_times": {"this_property": ["Drawing of randomly displaced supercells: 2 s on 4 vCPUs (AMD EPYC).", "Our DFT code, r²SCAN single point, 108 runs: from 11 s (36 atoms, 4 k-points) to 28 s (60 atoms, 6 k-points) on 4 vCPUs (AMD EPYC), summing to 36 min.", "Our DFT code, r²SCAN single point, 14 runs (60 atoms): from 10 s (2×2×2 k-mesh) to 18 s (12 k-points) on 16 vCPUs (AMD EPYC), summing to 2.7 min.", "Our DFT code, r²SCAN DFPT permittivity and Born charges with their ground state (12 atoms, 75 k-points, 144-point k-mesh for the field's response in a reduced basis, 672-point k-mesh for the sum of the electric susceptibility): 2.0 min on 16 vCPUs (AMD EPYC).", "phono3py and FourPhonon, phonon Boltzmann transport with three-phonon scattering and randomly sampled four-phonon processes, after a fit of force constants to given forces (12 atoms, 770 three-phonon q-points): 6.5 min on 16 vCPUs (AMD EPYC).", "Together these used 5.4 vCPU-hours."]}}